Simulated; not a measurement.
{"formula": "Cu5MgO8", "space_group": "F-43m", "property": "relaxed structure and formation energy", "method": {"name": "r²SCAN", "program": "dft", "known_error": "On oxides and halides in our tests, it missed measured formation enthalpies by 0.07 eV per atom and volumes by 1% on average. Its competing phases and elements may have used any of our builds. Put on one zero, their energies agreed within 0.13 meV per atom in nine of ten, but about one magnetic run in fifty ended in another state."}, "notes": ["A learned potential took the relaxation's first steps, and DFT finished it. No distortion of lower symmetry was looked for, except any that an order of spins or orbitals brings, so the crystal may be unstable against one.", "The hull is built from a list of measured and predicted phases of these elements, in the same method. Most of those were relaxed by a learned potential and then loosely by DFT, which in a few left the potential's cell as it was.", "In our tests the cohesive energies of 22 transition metals missed by 0.4 eV per atom on average, and a compound carries its elements' errors in proportion.", "A label such as Cu1 counts that element's sites, in the structure's order.", "The formation energy is relative to fcc Cu, hcp Mg and O₂ molecules.", "Our list of phases has no other structure of this formula, so none was compared.", "Its gap is called direct or indirect in the zone of the magnetic cell, which is twice as large as the crystal's primitive cell and folds its bands.", "r²SCAN can choose the wrong magnetic order, or give one to a crystal that really has none."], "caution": "Some of these results are doubtful; see the notes after them.", "values": {"formation_energy_eV_per_atom": -0.951, "energy_above_hull_meV_per_atom": 31, "cohesive_energy_eV_per_atom": 4.09, "band_gap_eV": 0.31, "gap_is_direct": false, "least_direct_gap_eV": 0.39, "density_g_per_cm3": 5.55, "volume_Å3_per_atom": 10.05, "magnetic_order": "antiferromagnetic", "kind_of_order_is_decided_in_this_method": true, "net_moment_μB_per_formula_unit": 0.0, "dimensions_of_bonding": 3, "is_polar": false, "nearest_neighbours_Å": {"Cu–O": 1.93, "Mg–O": 1.95}, "neighbours": {"Cu1": "4 O at 1.93 Å [CuO₄ tetrahedron]", "Cu2": "6 O (3 at 1.97 and 3 at 1.99 Å) [CuO₆ octahedron, angles 85 to 95°]", "Mg": "4 O at 1.95 Å [MgO₄ tetrahedron]", "O1": "1 Mg at 1.95 Å and 3 Cu at 1.97 Å", "O2": "4 Cu (1 at 1.93 and 3 at 1.99 Å)"}, "shortest_distances_of_other_pairs_Å": {"Cu–Cu": 2.9, "Cu–Mg": 3.42}, "lowest_mixture_of_other_formulas": [{"formula": "Cu3O4", "space_group": "P2_1/c", "share_of_atoms": 0.833, "formation_energy_eV_per_atom": -0.668, "structure_is_by_analogy": true}, {"formula": "MgO", "space_group": "Fm-3m", "share_of_atoms": 0.143, "formation_energy_eV_per_atom": -2.973, "structure_is_from": "the Materials Project"}, {"formula": "O2", "space_group": "C2/m", "share_of_atoms": 0.024, "formation_energy_eV_per_atom": -0.028, "structure_is_from": "the Materials Project"}], "energy_above_that_mixture_meV_per_atom": 31}, "structure": {"cell": {"a": 8.257}, "sites": [["Cu", "4a", 0, 0, 0], ["Cu", "16e", 0.6241, 0.6241, 0.6241], ["Mg", "4c", 0.25, 0.25, 0.25], ["O", "16e", 0.3863, 0.3863, 0.3863], ["O", "16e", 0.8651, 0.8651, 0.8651]], "relaxed_in": "r²SCAN", "before_relaxation": {"source": "a calculated one from the Alexandria database", "space_group": "F-43m", "cell": {"a": 8.369}, "sites": [["Cu", "4a", 0, 0, 0], ["Cu", "16e", 0.6248, 0.6248, 0.6248], ["Mg", "4c", 0.25, 0.25, 0.25], ["O", "16e", 0.3864, 0.3864, 0.3864], ["O", "16e", 0.8652, 0.8652, 0.8652]]}}, "notes_on_the_results": {"notes": ["Through its 4 O, Cu1 shares corners with 12 Cu (Cu–O–Cu 122°). Through its 6 O, Cu2 shares edges with 6 Cu, and corners with 3 Cu (Cu–O–Cu 122°) and 3 Mg. Through its 4 O, Mg shares corners with 12 Cu.", "In its magnetic order, a distortion strains the crystal by up to 2.6% and shifts atoms by up to 0.05 Å, which is averaged out in the structure that is given. Before that averaging, Cu2 has 6 O (1 at 1.94, 2 at 1.98 and 3 at 1.99 Å).", "Without a U, the gap in r²SCAN of a compound with moments on an open d shell can be several times too narrow."]}, "run_times": {"relaxation_and_ground_state": ["The learned potential PET-MAD, first guess at the structure, which DFT may not use (14 atoms): 11 s on 4 vCPUs (Intel Xeon).", "r²SCAN single point, 16 runs: from 6 s (14 atoms, 5×5×5 k-mesh, light settings) to 34 s (28 atoms, 64 k-points, spin-polarised, light settings) on 4 vCPUs (AMD EPYC), summing to 5.2 min.", "r²SCAN single point, 2 runs (28 atoms, spin-polarised): 14 s (64 k-points, light settings) and 21 s (150 k-points) on 16 vCPUs (AMD EPYC).", "r²SCAN relaxation, 3 runs (spin-polarised): from 13 s (14 atoms, 7×7×7 k-mesh, 5 steps) to 19 s (28 atoms, 64 k-points, 6 steps) on 16 vCPUs (AMD EPYC), summing to 46 s.", "r²SCAN single point with band energies, 2 runs (28 atoms, 150 k-points, spin-polarised): 29 s (bands at 14 k-points) and 49 s (bands at 67 k-points) on 16 vCPUs (AMD EPYC).", "Together these used 64 vCPU-minutes."]}}